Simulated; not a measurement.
{"formula": "In7IrVO8", "space_group": "F-43m", "property": "a calculation that gave no result", "of": {"calculation": "magnetocrystalline anisotropy", "settings": {"functional": "r2SCAN", "self-consistent": false}}, "method": {"name": "magnetocrystalline anisotropy, for the crystal as relaxed in r²SCAN", "program": "dft"}, "notes": ["The remaining notes are on the crystal's structure and ground state.", "r²SCAN can choose the wrong magnetic order, or give one to a crystal that really has none."], "caution": "The crystal's structure or ground state is in some doubt; see the notes after the results.", "structure": {"cell": {"a": 10.186}, "sites": [["In", "4a", 0, 0, 0], ["In", "24g", 0.5009, 0.25, 0.25], ["Ir", "4c", 0.25, 0.25, 0.25], ["V", "4b", 0.5, 0.5, 0.5], ["O", "16e", 0.6023, 0.6023, 0.6023], ["O", "16e", 0.8801, 0.8801, 0.8801]], "relaxed_in": "r²SCAN", "starting_structure": "a calculated one from the Open Quantum Materials Database"}, "ground_state": {"method": "r²SCAN", "program": "dft", "energy_above_hull_meV_per_atom": 0, "magnetic_order": "antiferromagnetic", "kind_of_order_is_decided_in_this_method": false}, "notes_on_the_results": {"notes": ["The anisotropy is not settled, since the spins' response to spin–orbit coupling could not be solved in second variation. Self-consistent runs, which don't need that response, weren't made.", "The remaining notes are on the crystal's structure and ground state.", "The magnetic order is undecided, since the orders that were compared may have ended in different structures or states.", "A distortion to a lower symmetry shifts atoms by up to 0.04 Å, which is averaged out in the structure that is given.", "The ground state's band edges weren't searched for again with spin–orbit coupling, so its gap with that may be too wide.", "Without a U, the gap in r²SCAN of a compound with moments on an open d shell can be several times too narrow."]}, "run_times": {"this_calculation": ["r²SCAN single point with force-theorem magnetic anisotropy, stopped by an error (34 atoms, 32 k-points, spin-polarised): 2.5 min on 16 vCPUs (AMD EPYC).", "r²SCAN single point (34 atoms, 32 k-points, spin-polarised): 55 s on 16 vCPUs (AMD EPYC).", "pymatgen, Ewald sums of magnetic dipoles: 1 s on 4 vCPUs (AMD EPYC).", "Together these used 55 vCPU-minutes."]}}